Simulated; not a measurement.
{"formula": "AgGaS2", "space_group": "I-42d", "property": "point defect", "of": {"defect": "Ga on Ag's site"}, "method": {"name": "HSE06 supercell at one k-point, with the atoms relaxed from where r²SCAN left them after a search in PBEsol, and corrected for its size, with r²SCAN's changes of energy in a larger supercell of 96 atoms", "program": "VASP 6.6.1, with our DFT code for the band gap and the permittivities, and pydefect 0.10.1 for the correction", "known_error": "This sort of defect wasn't checked systematically, but donors' levels deeper than 0.1 eV were 0.3 eV from measured ones on average, and anion vacancies' 0.5 eV; those tests had no larger supercell and no relaxation in the hybrid."}, "notes": ["Charges from +2 to 0 were calculated, in a supercell of 48 atoms whose images lie 10.5 Å apart. There, at one mean-value k-point, away from Γ, VASP relaxed 13 defect structures with PBEsol, and then, with r²SCAN, the best at each charge that the defect held. A relaxation stops, often at its first step in the second functional, once it is predicted to gain under 4 meV more in the first or 8 meV in the second, and that gain is counted. One that runs out of steps may have up to 50 meV left. The size correction (after Kumagai and Oba) uses a static permittivity of 9.0 to 9.1 by axis.", "The remaining notes are on the crystal's structure and ground state.", "r²SCAN puts Cu's and Ag's filled d levels too high, so such a compound's gap is typically 0.6 to 1.1 eV too narrow, and can close."], "caution": "Some of these results are doubtful; see the notes after them.", "values": {"host_band_gap_eV": 2.28, "stable_charges": [2, 0], "further_charges_may_be_stable": true, "transition_levels": [{"charges": "+2/0", "above_valence_band_eV": 1.5, "below_conduction_band_eV": 0.78}]}, "structure": {"cell": {"a": 5.756, "c": 10.392}, "sites": [["Ag", "4a", 0, 0, 0], ["Ga", "4b", 0, 0, 0.5], ["S", "8d", 0.2893, 0.25, 0.125]], "relaxed_in": "r²SCAN", "starting_structure": "a calculated one from the Materials Project"}, "ground_state": {"method": "r²SCAN", "program": "our DFT code", "energy_above_hull_meV_per_atom": 0, "magnetic_order": "none"}, "notes_on_the_results": {"notes": ["VASP then relaxed the perfect cell and three of the defect's structures in HSE06, on the same lattice. The perfect cell's atoms moved by up to 0.01 Å, which gained 0.01 eV, and the defect's structures were given the same moves beforehand. The valence-band top is the perfect cell's highest level, moved by r²SCAN's step from its k-point to the true top. The gap of 2.28 eV is HSE06's by our DFT code on r²SCAN's structure, plus the 0.03 eV by which relaxing widened it at the cell's k-point.", "With r²SCAN, VASP also relaxed the states that are stable or nearly so in a larger supercell, of 96 atoms whose images lie 13.2 Å apart, and corrected them likewise. That changed their energies by −0.06 eV at +2, +0.03 eV at +1 and +0.03 eV at 0. HSE06 wasn't run in that cell, and its energies at those charges are given the same changes.", "As the Fermi level rises through the gap, the defect's charge goes from +2 to 0. (+2/0) lies 1.50 eV above the valence-band top and 0.78 eV below the conduction-band bottom. It takes more than one electron at once, but there the charge +1 lies 0.08 eV higher, so near that a negative U isn't shown. No negative state was found to be stable in the gap.", "Counting from the valence-band top, the study from r²SCAN's energies, in HSE06's gap of 2.25 eV on r²SCAN's structure, has (+2/0) at 1.43 eV.", "At a charge of +2, it has 4 S at 2.35 Å, where Ag had 4 S at 2.56 Å. At a charge of 0, it has 4 S at 2.69 to 2.81 Å, where Ag had 4 S at 2.56 Å, and lies 0.5 Å off the site.", "The defect's own relaxation in HSE06 gained 0.01 eV at +2, 0.01 eV at +1 and 0.01 eV at 0.", "The following capture's numbers are only for information, and aren't settled, since one of its two states isn't counted as stable. At a charge of 0 the defect can capture a hole from the valence-band top, which frees 1.41 eV. The atoms then move, by 5.6 amu^½ Å in mass-weighted distance, and give 0.68 eV to phonons, so the emission peaks at 0.74 eV. Of that relaxation, 0.09 eV is the correction for the cell's size, mostly for the ions' polarisation beyond it. The motion and its forces are only those within the cell. By the forces that set off that motion, the phonons' mean energy is 25 meV, and so the Huang–Rhys factor is 27. That makes the band 0.31 eV wide at half its height in the cold, and 0.46 eV at 300 K. The two states' parabolas cross 0.20 eV up, which is the classical barrier to capture without light. Any error in HSE06's gap passes into these energies. This capture is at the level (+1/0), 1.41 eV above the valence-band top and 0.86 eV below the conduction-band bottom. That isn't among the levels above, since the state at a charge of +1 misses being stable by 0.08 eV where it comes nearest. In that state, with one unpaired electron and 42% of the atoms' spin on one Ga, it has 4 S at 2.52 Å, where Ag had 4 S at 2.56 Å.", "No run was made at a negative charge, since the search stops where PBEsol shows no level of the defect's own for more electrons, so such a state isn't ruled out.", "Places off the site weren't searched at a charge of +2, and so small an ion may lie lower at one. Only the nearest neighbours are listed, so longer bonds may be left out.", "The remaining notes are on the crystal's structure and ground state.", "The crystal's relaxation began in space group Cc with 8 atoms in the primitive cell, and ended within 0.03 Å of the higher symmetry of space group I-42d."]}, "run_times": {"this_property": ["Our DFT code, r²SCAN single point, 2 runs (8 atoms): 5 s (60 k-points) and 11 s (245 k-points) on 4 vCPUs (AMD EPYC).", "Our DFT code, HSE06 single point with band energies (8 atoms, 60 k-points, bands at 5 k-points): 75 s on 16 vCPUs (AMD EPYC).", "Our DFT code, r²SCAN single point with band energies (8 atoms, 5×5×5 k-mesh, bands at 4 k-points): 12 s on 4 vCPUs (AMD EPYC).", "Our DFT code, r²SCAN DFPT Γ-point phonons, permittivity and Born charges with their ground state (8 atoms, 100 k-points, further k-points of its own for the field's response): 51 s on 16 vCPUs (AMD EPYC).", "pydefect, finite-size charge corrections, 12 runs: 2 to 3 s each on 4 vCPUs, summing to 30 s.", "Its runs, timed or not, include those on the perfect crystal, and the semilocal search for the defect's structures."]}}